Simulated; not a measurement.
{"formula": "Rb2ThPuS4", "space_group": "P2/m", "property": "Bader charges", "method": {"name": "r²SCAN+rVV10, with Bader's analysis of the density", "program": "our DFT code", "known_error": "In our tests on over 100 crystals, our DFT code's and VASP's mean charges of an element differed by 0.01 e in the median, and by about 0.3 e at most, in perchlorates, where our DFT code's match a calculation with all the electrons."}, "notes": ["A Bader charge is not an oxidation state: in a salt it's usually smaller, and in an alloy it also counts how the atoms share the space.", "Our own script averages the atoms' charges, and gives any maximum of the density on a bond between two like atoms of a non-metal or metalloid to those atoms.", "Electrons between the atoms, as in an electride, count as an atom's unless the density has a maximum there.", "The values leave out spin–orbit coupling.", "The remaining notes are on the crystal's structure and ground state.", "A partly filled 5f shell has several states in r²SCAN, and a calculation can end in one that is up to 0.1 eV per atom above the lowest, with another gap and another ranking of the magnetic orders. In our tests, r²SCAN's volumes for metals with moments on plutonium ran from 6% too small to 10% too large.", "The ground state's moments on plutonium are the spins alone, without the orbital moments that spin–orbit coupling brings. The real moments on plutonium, and their order, may be quite different, and in many such metals they vanish.", "DFT can miss strong correlation in the 5f bands of plutonium, so the real states at the Fermi level may be quite different.", "r²SCAN+rVV10 can give a metal moments that are too large, or that the real one lacks, and can choose the wrong order."], "caution": "The crystal's structure or ground state is in some doubt; see the notes after the results.", "values": {"mean_charges_e": {"Rb": 0.78, "Th": 2.27, "Pu": 1.63, "S": -1.37}, "mean_basin_volumes_Å3": {"Rb": 27.7, "Th": 21.8, "Pu": 22.2, "S": 32.5}}, "structure": {"cell": {"a": 7.224, "b": 4.167, "c": 7.989, "beta": 107.41}, "sites": [["Rb", "1a", 0, 0, 0], ["Rb", "1e", 0.5, 0.5, 0], ["Th", "1f", 0, 0.5, 0.5], ["Pu", "1g", 0.5, 0, 0.5], ["S", "2m", 0.2289, 0, 0.7004], ["S", "2n", 0.2594, 0.5, 0.3019]], "relaxed_in": "r²SCAN+rVV10", "starting_structure": "a calculated one from the Alexandria database"}, "ground_state": {"method": "r²SCAN+rVV10", "program": "our DFT code", "energy_above_hull_meV_per_atom": 44, "magnetic_order": "antiferromagnetic", "kind_of_order_is_decided_in_this_method": false}, "notes_on_the_results": {"notes": ["The remaining notes are on the crystal's structure and ground state.", "The magnetic order is undecided, since the lowest states are too close to rank with confidence.", "Spin–orbit coupling takes the ground state's density of states at the Fermi level from 0.31 to 0.62 per eV per atom. So large a change may come from a sharp peak, and is then unreliable."]}, "run_times": {"this_property": ["Our DFT code, r²SCAN+rVV10 single point with Bader charges (16 atoms, 240 k-points, spin-polarised): 3.7 min on 16 vCPUs (Intel Xeon)."]}}